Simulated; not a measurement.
{"formula": "TiMnFeGe", "space_group": "F-43m", "property": "relaxed structure and formation energy", "method": {"name": "r²SCAN", "program": "our DFT code", "known_error": "On magnetic metals in our tests, it missed measured formation enthalpies by 0.08 eV per atom and volumes by 2% on average. Its competing phases and elements may have used any of our builds. Put on one zero, their energies agreed within 0.13 meV per atom in nine of ten, but about one magnetic run in fifty ended in another state."}, "notes": ["A learned potential took the relaxation's first steps, and DFT finished it. No distortion of lower symmetry was looked for, except any that an order of spins or orbitals brings, so the crystal may be unstable against one.", "The hull is built from a list of measured and predicted phases of these elements, in the same method. Most of those were relaxed by a learned potential and then loosely by DFT, which in a few left the potential's cell as it was.", "In our tests the cohesive energies of 22 transition metals missed by 0.4 eV per atom on average, and a compound carries its elements' errors in proportion.", "The states at the Fermi level are averaged over about 0.1 eV.", "Our list of phases has no other structure of this formula, so none was compared.", "r²SCAN puts the magnetic metals Cr, Fe and Co too low in energy beside many of their compounds, so one that has been made can seem unstable, most of all where that element is among its competing phases. In our tests, the formation energies of CoSb, Co₂P, Zr₂Co, HfCo₂, FeGe, FeSi and Cr₃Si lay about 0.1 to 0.2 eV per atom above measured ones, but those of Pt's alloys with Cr or Fe (CrPt₃, FePt, FePt₃ and Fe₃Pt) lay about as far below.", "r²SCAN can give a metal moments that are too large, or that the real one lacks, and can choose the wrong order."], "values": {"formation_energy_eV_per_atom": -0.252, "energy_above_hull_meV_per_atom": 184, "cohesive_energy_eV_per_atom": 4.37, "band_gap_eV": 0.0, "states_at_fermi_level_per_eV_per_atom": 0.47, "unenhanced_sommerfeld_coefficient_mJ_per_K2_per_mol_of_atoms": 1.11, "density_g_per_cm3": 7.03, "volume_Å3_per_atom": 13.66, "magnetic_order": "ferrimagnetic", "kind_of_order_is_decided_in_this_method": true, "net_moment_μB_per_formula_unit": 4.73, "dimensions_of_bonding": 3, "is_polar": false, "nearest_neighbours_Å": {"Mn–Ge": 2.61, "Ti–Fe": 2.61, "Ti–Mn": 2.61}, "neighbours": {"Ti": "4 Mn at 2.61 Å, 4 Fe at 2.61 Å and 6 Ge at 3.01 Å", "Mn": "4 Ti at 2.61 Å, 4 Ge at 2.61 Å and 6 Fe at 3.01 Å", "Fe": "4 Ti at 2.61 Å, 4 Ge at 2.61 Å and 6 Mn at 3.01 Å", "Ge": "4 Mn at 2.61 Å, 4 Fe at 2.61 Å and 6 Ti at 3.01 Å"}, "lowest_mixture_of_other_formulas": [{"formula": "TiMnGe", "space_group": "P-62m", "share_of_atoms": 0.75, "formation_energy_eV_per_atom": -0.582, "structure_is_from": "the Materials Project"}, {"formula": "Fe", "share_of_atoms": 0.25}], "energy_above_that_mixture_meV_per_atom": 184}, "structure": {"cell": {"a": 6.023}, "sites": [["Ti", "4a", 0, 0, 0], ["Mn", "4c", 0.25, 0.25, 0.25], ["Fe", "4d", 0.75, 0.75, 0.75], ["Ge", "4b", 0.5, 0.5, 0.5]], "relaxed_in": "r²SCAN", "before_relaxation": {"source": "a calculated one from the Open Quantum Materials Database", "space_group": "F-43m", "cell": {"a": 5.817}, "sites": [["Ti", "4a", 0, 0, 0], ["Mn", "4c", 0.25, 0.25, 0.25], ["Fe", "4d", 0.75, 0.75, 0.75], ["Ge", "4b", 0.5, 0.5, 0.5]]}}, "repeats": [{"of": "relaxation and ground state", "report": ["VASP relaxed TiMnFeGe again in r²SCAN, from our DFT code's structure but with its own starting spins, with VASP's own PAW files and energies of the elements. Our DFT code's values are in brackets.", "It has space group F-43m, with a = 6.026 Å (6.023 Å).", "Formation energy: −0.254 eV per atom (−0.252).", "Volume: 13.68 Å³ per atom (13.66).", "Gap: 0.00 eV (0.00).", "Net moment: 4.73 μB per formula unit (4.73).", "Largest site moment: 3.40 μB (3.39).", "Magnetism: ferrimagnetic, with a net moment of 4.73 μB per formula unit (μ₀M = 1.009 T). The moments within atomic spheres, whose radii are about 0.4 of each atom's shortest bond and so grow with it, are Ti −0.96, Mn 3.40, Fe 2.58 μB.", "This is the lowest state found from ten collinear starts. On the structure relaxed from parallel spins, rougher runs with fewer k-points give the states these energies in meV per Mn or Fe atom, by the share of pairs that are opposed: parallel on Mn and Fe with Ti opposed, 0; 1/4 of Fe–Mn at 3.02 Å and none of Mn–Mn at 4.26 Å, +73; 1/6 of Fe–Mn at 3.02 Å and 1/3 of Mn–Mn at 4.26 Å, +82. With each relaxed and with the full k-points, the best other state of short period whose large spins aren't parallel (1/3 of Fe–Mn at 3.02 Å and 2/3 of Mn–Mn at 4.26 Å) lies 127 meV per Mn or Fe atom higher. An order that turns over less often, as with two layers up and two down, or unevenly, as with one spin in four, lies closer to parallel spins, at +62 meV per Mn or Fe atom with the full k-points, but isn't counted as the best other state. At least one more order whose period is longer than the shortest in its direction lies closer too, and isn't counted either. The list leaves out further states, from +88 up."], "run_times": {"this_calculation": ["The learned potential PET-OMat, finite-difference Hessian to precondition DFT's relaxation, 6 runs: from 8 s (8 atoms) to 10 s (4 atoms) on 4 vCPUs (AMD EPYC), summing to 52 s."]}}], "notes_on_the_results": {"notes": ["The formation energy is relative to ω-Ti (lower in r²SCAN than its usual form), antiferromagnetic δ-Mn (lower in r²SCAN than its usual form), ferromagnetic bcc Fe and diamond Ge."]}, "run_times": {"relaxation_and_ground_state": ["The learned potential PET-OMat, first guess at the structure, which DFT may not use (4 atoms): 8 s on 4 vCPUs (AMD EPYC).", "Our DFT code, r²SCAN single point, 2 runs (4 atoms, spin-polarised): 9 s (6×6×6 k-mesh) and 12 s (9×9×9 k-mesh, light settings) on 4 vCPUs (AMD EPYC).", "Our DFT code, r²SCAN relaxation (4 atoms, 9×9×9 k-mesh, spin-polarised, 5 steps): 13 s on 4 vCPUs (AMD EPYC).", "Our DFT code, r²SCAN relaxation, 4 runs (spin-polarised): from 12 s (4 atoms, 16×16×16 k-mesh, 4 steps) to 54 s (16 atoms, 200 k-points, 9 steps) on 16 vCPUs (AMD EPYC), summing to 1.7 min.", "Our DFT code, r²SCAN single point, 9 runs (spin-polarised): from 8 s (4 atoms, 9×9×9 k-mesh, light settings) to 46 s (8 atoms, 810 k-points) on 4 vCPUs (AMD EPYC), summing to 3.3 min.", "Our DFT code, r²SCAN single point, 4 runs (16 atoms, spin-polarised): from 14 s (256 k-points, light settings) to 25 s (392 k-points) on 16 vCPUs (AMD EPYC), summing to 76 s.", "Our DFT code, r²SCAN single point with band energies, 2 runs (4 atoms, 16×16×16 k-mesh, spin-polarised): 19 s (bands at 21 k-points) and 25 s (bands at 145 k-points) on 4 vCPUs (AMD EPYC).", "Together these used 67 vCPU-minutes."]}}